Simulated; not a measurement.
{"formula": "Ca2NpS4", "space_group": "Pbam", "property": "magnetic ground state among collinear orders", "method": {"name": "r²SCAN", "program": "dft", "known_error": "On compounds of Ce, Yb and the actinides in our tests, it told rightly whether a magnet has a net moment or is an antiferromagnet in 29 of 41, and gave moments to 30 of 43 that have no magnetic order."}, "notes": ["The moments are spins alone, and a site's is that within a sphere whose radius is about 0.4 of its atom's shortest bond.", "A label such as S1 counts that element's sites, in the structure's order.", "The values with spin–orbit coupling rest on a further run, with no atom moved and the spins started along c. All the others leave it out. A small change in an actinide's spin doesn't show that the coupling matters little.", "A partly filled 5f shell has several states in r²SCAN, and a calculation can end in one that is up to 0.1 eV per atom above the lowest, with another gap and another ranking of the magnetic orders.", "The moments on neptunium are the spins alone, without the orbital moment, which opposes the spin and is usually as large or larger. The real moments on neptunium, and their order, may be quite different, or they may vanish.", "r²SCAN puts the filled 5f levels of neptunium too high and the empty ones too low, so the real gap may be much wider than r²SCAN's."], "caution": "Some of these results are doubtful; see the notes after them.", "structure": {"cell": {"a": 7.033, "b": 11.957, "c": 4.062}, "sites": [["Ca", "4g", 0.0874, 0.3164, 0], ["Np", "2b", 0, 0, 0.5], ["S", "4g", 0.2476, 0.045, 0], ["S", "4h", 0.13, 0.7912, 0.5]], "relaxed_in": "r²SCAN", "starting_structure": "a calculated one from the Alexandria database"}, "values": {"magnetic_order": "ferromagnetic", "kind_of_order_is_decided_in_this_method": false, "net_moment_μB_per_formula_unit": 3.0, "magnetisation_T": 0.2, "site_moments_μB": {"Np": 2.91, "S1": -0.05, "S2": -0.04}, "with_spin_orbit": {"sizes_of_spin_moments_μB": {"Np": 2.77}, "net_spin_moment_μB_per_formula_unit": 2.87}, "without_it_on_the_same_k_points": {"sizes_of_spin_moments_μB": {"Np": 2.91}, "net_spin_moment_μB_per_formula_unit": 3.0}, "list_of_orders": [{"order": "parallel spins", "energy_meV_per_magnetic_atom": 0}, {"order": "spins opposed in none of the Np–Np pairs at 4.06 Å, half at 6.94 Å and all at 7.03 Å", "energy_meV_per_magnetic_atom": 0.4}, {"order": "spins opposed in none of the Np–Np pairs at 4.06 Å, half at 6.94 Å and none at 7.03 Å", "energy_meV_per_magnetic_atom": 0.7}, {"order": "spins opposed in none of the Np–Np pairs at 4.06 Å, all at 6.94 Å and none at 7.03 Å", "energy_meV_per_magnetic_atom": 1.4}, {"order": "spins opposed in all of the Np–Np pairs at 4.06 Å, all at 6.94 Å and none at 7.03 Å", "energy_meV_per_magnetic_atom": 13.4}]}, "ground_state": {"method": "r²SCAN", "program": "dft", "energy_above_hull_meV_per_atom": 53}, "notes_on_the_results": {"notes": ["By their coarse meshes of k-points, the list's energies can be several meV off.", "The magnetic order is undecided, since the lowest states are too close to rank with confidence. One of them has opposed spins and no net moment, and the values are for another.", "This is the lowest state found from ten collinear starts. The list's distances and energies, per Np, are from rougher runs with fewer k-points, on the structure relaxed from parallel spins. With the full k-points, and relaxed only where that promised a gain, the best other state lies 0.4 meV per Np higher. The gap depends on the order: in r²SCAN and on the same k-points, another state, with opposed spins and no net moment, has a gap that is 0.12 eV wider. The list leaves out further states, from +7.1 up."]}}